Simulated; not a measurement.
{"formula": "Cs3La3CeS8", "space_group": "R-3m", "property": "spin–orbit splittings at the band edges", "method": {"name": "r²SCAN with spin–orbit coupling", "program": "dft", "known_error": "In our tests on 11 semiconductors with no atom heavier than tellurium, r²SCAN's split-off energies were typically 5% under the measured ones (in Carrier and Wei, arXiv:cond-mat/0403409), while its gaps are usually too narrow, and its spin splittings have had only one test against measurement (Sakano et al., arXiv:1205.3005)."}, "notes": ["The bands, and so the gap, were made self-consistent with spin–orbit coupling, with no atom moved.", "The crystal has an inversion, which with time reversal keeps every level twofold, so no band's spins are split.", "Coordinates of k are in the reciprocal axes of the conventional cell.", "The remaining notes are on the crystal's structure and ground state.", "r²SCAN leaves the 4f electron of trivalent Ce at the Fermi level, which can make an insulator a metal. A partly filled 4f shell has several states in r²SCAN, and a calculation can end in one that is up to 0.1 eV per atom above the lowest.", "The gap in r²SCAN+rVV10 is typically 20 to 30% too narrow, by our tests."], "caution": "The crystal's structure or ground state is in some doubt; see the notes after the results.", "values": {"r²SCAN_gap_without_the_coupling_eV": 1.5, "r²SCAN_gap_with_the_coupling_eV": 1.41, "valence_top_at": "zone-boundary point k = (0, 0.5, 1)", "conduction_bottom_at": "zone-boundary point k = (0, 0.5, 1)", "valence_spin_splitting_meV": 0, "valence_spin_splitting_coefficient_α_eV_Å": 0, "conduction_spin_splitting_meV": 0, "conduction_spin_splitting_coefficient_α_eV_Å": 0}, "structure": {"cell": {"a": 8.499, "c": 24.327}, "sites": [["Cs", "9d", 0.5, 0, 0.5], ["La", "9e", 0.5, 0, 0], ["Ce", "3a", 0, 0, 0], ["S", "6c", 0, 0, 0.2708], ["S", "18h", 0.1584, 0.8416, 0.0599]], "relaxed_in": "r²SCAN+rVV10", "starting_structure": "a calculated one from the Alexandria database"}, "ground_state": {"method": "r²SCAN+rVV10", "program": "dft", "energy_above_hull_meV_per_atom": 29, "magnetic_order": "none"}, "notes_on_the_results": {"notes": ["Without the coupling, neither edge is a threefold level that lies clear of the other bands, so no split-off energy is given.", "The remaining notes are on the crystal's structure and ground state.", "Its Ce comes out tetravalent, with no moment, which is doubtful in a compound without N, O, F or Cl: in our tests Ce was trivalent in all 30 such compounds that had a gap and a measured structure, though most of their formulas ask for that. So the real crystal, if it exists, may have moments on Ce, and then a narrower gap or none, whatever the method's usual error."]}, "run_times": {"this_property": ["r²SCAN single point, 2 runs (15 atoms): 11 s (25 k-points) and 18 s (108 k-points) on 4 vCPUs.", "r²SCAN single point with band energies (15 atoms, 25 k-points, bands at 29 k-points): 13 s on 16 vCPUs (AMD EPYC).", "r²SCAN single point with band energies (15 atoms, 25 k-points, bands at 9 k-points): 13 s on 4 vCPUs (AMD EPYC).", "r²SCAN+SOC single point with band energies (15 atoms, 25 k-points, with a search for the band edges over many further k-points): 18 s on 16 vCPUs (AMD EPYC).", "Together these used 11 vCPU-minutes."]}}